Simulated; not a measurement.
{"formula": "Cs2CrO4", "space_group": "Pnma", "property": "relaxed structure and ground state", "method": {"name": "SCAN", "program": "VASP 6.6.1", "in_general": "The crystal is relaxed with density functional theory in VASP, a plane-wave PAW code, using SCAN, a meta-GGA functional, with spin. DFT starts from a learned potential's guess (PET-MAD or PET-OMat) where that lies near the starting structure, and from the starting structure too where the guess goes far. A few collinear magnetic orders are tried wherever a moment survives, and the relaxation keeps the starting symmetry unless such an order lowers it. All this is at 0 K, for perfectly ordered crystals, without zero-point energy, spin–orbit coupling, a Hubbard U or long-range dispersion forces. VASP gives the energies, forces and stresses, and our own optimiser moves the atoms and the cell, with the stress corrected for the finite cutoff."}, "structure": {"cell": {"a": 8.417, "b": 6.269, "c": 11.158}, "sites": [["Cs", "4c", 0.0153, 0.25, 0.1951], ["Cs", "4c", 0.3317, 0.25, 0.9104], ["Cr", "4c", 0.2646, 0.25, 0.5805], ["O", "4c", 0.2075, 0.25, 0.4395], ["O", "4c", 0.4589, 0.25, 0.5881], ["O", "8d", 0.1946, 0.0356, 0.6463]], "relaxed_in": "SCAN", "starting_structure": "a measured one from the Crystallography Open Database", "before_relaxation": {"space_group": "Pnma", "cell": {"a": 8.363, "b": 6.226, "c": 11.135}, "sites": [["Cs", "4c", 0.019, 0.25, 0.2], ["Cs", "4c", 0.322, 0.25, 0.917], ["Cr", "4c", 0.242, 0.25, 0.583], ["O", "4c", 0.178, 0.25, 0.447], ["O", "4c", 0.433, 0.25, 0.583], ["O", "8d", 0.178, 0.039, 0.65]]}}, "values": {"volume_Å3_per_atom": 21.03, "density_g_per_cm3": 4.31, "formation_energy_eV_per_atom": -2.196, "band_gap_eV": 3.51, "least_direct_gap_eV": 3.53, "magnetic_order": "none"}, "measured": ["Measured at an unlisted temperature: a = 8.363 Å, b = 6.226 Å and c = 11.135 Å (Miller, Zeitschrift für Kristallographie, 1938; COD 1010443). Cells that old were often given in kX units, and so may be 0.2% too short. The relaxed volume is 1.6% larger. In the measured cell, the relaxed fractional coordinates put every atom within 0.26 Å of its measured place."], "notes_on_the_results": {"notes": ["Relaxed Cs₂CrO₄: space group Pnma, 28 atoms in the primitive cell, 21.03 Å³ per atom, 4.31 g/cm³", "Neighbours: Cs1 has 9 O at 3.00 to 3.36 Å. Cs2 has 11 O at 3.14 to 3.75 Å and 4 Cr (1 at 3.65, 1 at 3.72 and 2 at 3.75 Å) [2 more O at 4.44 Å]. Cr has 4 O at 1.64 Å [CrO₄ tetrahedron]. O1 has 1 Cr at 1.64 Å and 5 Cs (1 at 3.00, 3 at 3.17 and 1 at 3.58 Å). O2 has 1 Cr at 1.64 Å and 5 Cs at 3.14 to 3.75 Å. O3 has 1 Cr at 1.64 Å and 5 Cs at 3.08 to 3.44 Å.", "DFT ends in this structure both from the starting structure and from a learned potential's guess.", "Formation energy: −2.196 eV per atom, from bcc Cs (space group Im-3m), antiferromagnetic bcc Cr (space group Im-3m) and O₂ molecules.", "Magnetism: no moments survive from a start with parallel spins.", "Band gap (SCAN): 3.51 eV, indirect, from a point near k = (0, 0.3, 0) to Γ. The least direct gap is 3.53 eV, at Γ. Here k is in the reciprocal axes of the conventional cell."]}, "run_times": {"this_calculation": ["The learned potential PET-OMat, first guess at the structure, which DFT may not use (28 atoms): 9 s on 4 vCPUs (AMD EPYC).", "VASP, SCAN single point, 3 runs (28 atoms): from 6.2 min to 11 min (both of those: 12 k-points, spin-polarised, light settings) on 16 vCPUs, summing to 28 min.", "The learned potential PET-OMat, finite-difference Hessian to precondition DFT's relaxation, 2 runs (28 atoms): 11 to 13 s each on 4 vCPUs (AMD EPYC).", "VASP, SCAN relaxation, 2 runs (28 atoms): 21 min (12 k-points, 4 steps) and 27 min (8 k-points, 6 steps) on 16 vCPUs (Intel Xeon).", "VASP, SCAN single point with band energies (28 atoms, 16 k-points, bands at 77 k-points): 47 min on 16 vCPUs (AMD EPYC).", "Together these used 33 vCPU-hours."]}}